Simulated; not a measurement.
{"formula": "PrScO3", "space_group": "Pnma", "property": "dielectric response", "method": {"name": "r²SCAN perturbation theory, at 0 K", "program": "our DFT code", "known_error": "In our tests against measurements, in r²SCAN, electronic permittivities under 5, in transition metals' compounds, were typically 10% off (4 crystals), and static ones from 20 to 40 were 16% off (20, mostly measured at room temperature); in oxides with 4f in the core, three electronic ones were within 7% and four static ones under 30 were 1 to 22% off."}, "notes": ["The indices and the reflectance, at normal incidence, hold well below the gap and above the vibrations, and the polarisability is by Clausius and Mossotti's relation. A single permittivity is a mean over directions, and the single index and the reflectance follow from the mean electronic permittivity. The principal indices are listed lowest first, and the birefringence is their spread.", "Tensors have x along a and y in the plane of a and b, and a Born tensor is that of the atom at its site's listed position, with a row for each direction of the field. An element's sites are numbered in the structure's order.", "The listed frequencies are harmonic, at Γ and transverse, with each degenerate set given once. Stability away from Γ wasn't calculated.", "The remaining notes are on the crystal's structure and ground state.", "Pr is calculated as trivalent, with its 4f electrons held in the core, so their moment and levels are left out. Its PAW file is pslibrary's, regenerated with an added f projector that was set by agreement with VASP.", "Pr's filled 4f level can really lie above the anions' bands, and narrow the gap greatly.", "The gap in r²SCAN is usually too narrow, unless a real 4f level lies inside it."], "values": {"static_permittivity": 23.9, "electronic_permittivity": 4.56, "ionic_permittivity": 19.3, "refractive_index": 2.14, "principal_refractive_indices": [2.105, 2.144, 2.158], "birefringence": 0.053, "reflectance_below_the_gap": 0.131, "electronic_polarisability_Å3_per_formula_unit": 8.52, "static_permittivity_tensor": [[22.3, 0, 0], [0, 23.7, 0], [0, 0, 25.7]], "electronic_permittivity_tensor": [[4.6, 0, 0], [0, 4.43, 0], [0, 0, 4.66]], "born_charges_e": [{"site": "Pr", "mean": 4.0, "tensor": [[4.07, 0, 0.09], [0, 3.7, 0], [0.28, 0, 4.23]]}, {"site": "Sc", "mean": 4.0, "tensor": [[4.01, -0.16, 0.14], [-0.11, 3.98, 0.13], [0.12, 0.12, 4.0]]}, {"site": "O1", "mean": -2.68, "tensor": [[-2.21, 0, -0.35], [0, -3.17, 0], [-0.36, 0, -2.67]]}, {"site": "O2", "mean": -2.66, "tensor": [[-2.93, 0.16, 0.43], [0.2, -2.26, 0], [0.41, -0.04, -2.78]]}], "infrared_active_frequencies_cm-1": [108, 115, 154, 171, 191, 195, 239, 279, 283, 287, 296, 328, 330, 331, 345, 365, 372, 395, 422, 458, 463, 480, 481, 510, 537], "permittivity_that_each_adds": [0.18, 0.11, 3.29, 3.61, 0.07, 2.15, 0.31, 1.15, 0.97, 0.33, 1.51, 0.43, 1.74, 0.75, 0.13, 0.54, 1.05, 0.2, 0.17, 0.0, 0.0, 0.23, 0.27, 0.13, 0.01], "other_optical_frequencies_cm-1": [93, 112, 117, 129, 131, 144, 157, 170, 201, 228, 230, 254, 260, 298, 306, 323, 340, 359, 365, 373, 430, 433, 434, 451, 474, 478, 485, 485, 504, 614, 653, 670], "highest_polar_longitudinal_frequency_cm-1": 657}, "measured": ["Measured on PrScO3 (Pnma): refractive index 2.15 (film, at 400 nm, ellipsometry).", "Measured on PrScO3 (Pnma): refractive index 2.2 (film, ellipsometry at 400 nm).", "Measured on PrScO3 (Pnma): static permittivity 29 (film, along b, microwave microscopy)."], "structure": {"cell": {"a": 5.812, "b": 8.054, "c": 5.618}, "sites": [["Pr", "4c", 0.0536, 0.25, 0.4855], ["Sc", "4a", 0, 0, 0], ["O", "4c", 0.4638, 0.25, 0.603], ["O", "8d", 0.2023, 0.5548, 0.7017]], "relaxed_in": "r²SCAN", "starting_structure": "a measured one from the Crystallography Open Database"}, "ground_state": {"method": "r²SCAN", "program": "our DFT code", "energy_above_hull_meV_per_atom": 0, "magnetic_order_without_4f_moments": "none"}, "notes_on_the_results": {"notes": ["Of the 19.3 that the ions add to the mean permittivity, 3.61 comes from the vibration at 171 cm⁻¹ (kinetic energy 54% O, 31% Pr and 15% Sc), 3.29 from that at 154 cm⁻¹ (63% O, 23% Pr and 14% Sc) and 2.15 from that at 195 cm⁻¹ (39% O, 37% Pr and 24% Sc). The lowest vibration that adds 0.1 or more is at 108 cm⁻¹ (82% Pr and 13% Sc), and adds 0.18. The polar vibrations' mean frequency, weighted by what each adds and taken over inverse squares, is 209 cm⁻¹.", "The lowest optical vibration's kinetic energy is 84% Pr and 11% O, and the highest one's 100% O.", "The structure's symmetry forbids piezoelectricity."]}, "run_times": {"this_property": ["Our DFT code, r²SCAN DFPT Γ-point phonons, permittivity and Born charges with their ground state (20 atoms, 36 k-points, 144-point k-mesh for the field's response in a reduced basis): 3.0 min on 16 vCPUs (AMD EPYC)."]}}